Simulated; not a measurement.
{"formula": "NiGeS", "space_group": "Pca2_1", "property": "orbital make-up of the electronic states", "method": {"name": "r²SCAN, with Löwdin's projections of the states", "program": "our DFT code", "known_error": "In our tests on 61 crystals, our DFT code and VASP agreed within 0.05 eV on a centre and 1 point on a share nine times in ten, but another choice of orbitals often changes a share by 10 to 60% of itself, and typically moves a centre by 0.1 eV, or by 0.3 for an early metal's d and 0.7 for a metal's p."}, "notes": ["Our DFT code projects the states on free atoms' orbitals, made orthogonal by Löwdin's method, and our own script averages over energy, so counts and shares are approximate.", "A shell's centre is the mean energy of the middle 80% of its filled states, over all its element's atoms, and its marks are the means around their 10% and 90% points. Its count includes its share of the bonds, so a formally empty shell has one too.", "Energies are from the valence-band top, and states are counted down to −12 eV, or −17 for Ge 4s, Ge 4p and S 3p. A shell may have gaps between its marks, so its centre is a mean and needn't be a level. Weight in a distant band can pull a mark far out, and the centre too.", "The shares of the highest filled and the lowest empty state are means over any states that are degenerate with them. Those within 0.3 eV can differ, since a flatter band nearby can outweigh that state.", "The rest of the states lies in shells that aren't named, such as most elements' outer s, or in no orbital, as between the atoms. Most metals' empty p shells aren't projected on, so their neighbours' counts and shares take in part of that weight."], "caution": "The crystal's structure or ground state is in some doubt; see the notes after the results.", "structure": {"cell": {"a": 5.618, "b": 5.65, "c": 5.594}, "sites": [["Ni", "4a", 0.0058, 0.2372, 0], ["Ge", "4a", 0.1181, 0.628, 0.1143], ["S", "4a", 0.12, 0.1309, 0.3779]], "relaxed_in": "r²SCAN", "starting_structure": "a calculated one, made by putting other elements into a structure from the Materials Project or the Crystallography Open Database and relaxing it with the learned potential PET-OMat"}, "values": {"filled_shells": {"Ni 3d": {"electrons_per_atom": 8.7, "centre_eV": -2.26, "lower_mark_eV": -4.2, "upper_mark_eV": -1.3}, "Ge 4s": {"electrons_per_atom": 1.6, "centre_eV": -8.09, "lower_mark_eV": -11.4, "upper_mark_eV": -3.4}, "Ge 4p": {"electrons_per_atom": 2.5, "centre_eV": -3.63, "lower_mark_eV": null, "upper_mark_eV": -0.9}, "S 3p": {"electrons_per_atom": 4.5, "centre_eV": -4.05, "lower_mark_eV": -7.2, "upper_mark_eV": -1.0}}, "shares_within_0.3_eV_of_the_valence_band_top_percent": {"S 3p": 39, "Ni 3d": 27, "Ge 4p": 25, "Ge 4s": 2, "the rest": 7}, "shares_within_0.3_eV_of_the_conduction_band_bottom_percent": {"Ni 3d": 54, "S 3p": 17, "Ge 4p": 12, "Ge 4s": 11, "the rest": 6}, "shares_of_the_highest_filled_state_percent": {"S 3p": 36, "Ni 3d": 32, "Ge 4p": 24, "Ge 4s": 2, "the rest": 7}, "shares_of_the_lowest_empty_state_percent": {"Ni 3d": 63, "S 3p": 13, "Ge 4s": 11, "Ge 4p": 8, "the rest": 5}}, "ground_state": {"method": "r²SCAN", "program": "our DFT code", "energy_above_hull_meV_per_atom": 11, "magnetic_order": "none"}, "notes_on_the_results": {"notes": ["Part of Ge 4p lies far down, among the s bands, which pull its lower mark down to −10.1 eV, so that isn't given as a value.", "The remaining notes are on the crystal's structure and ground state.", "The crystal lies 11 meV per atom above another structure of this formula, one from our own calculations in space group Pmn2_1.", "In r²SCAN, a gap as narrow as this crystal's is often half the real one, or less."]}, "run_times": {"this_property": ["Our DFT code, r²SCAN single point with density of states (12 atoms, 150 k-points, 10×10×10 k-mesh for the density of states): 32 s on 16 vCPUs (AMD EPYC)."]}}